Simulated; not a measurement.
{"formula": "MnIn2Zr2S6", "space_group": "C2/m", "property": "relaxed structure and formation energy", "method": {"name": "r²SCAN", "program": "dft", "known_error": "On compounds other than oxides and halides in our tests, it missed measured formation enthalpies by 0.06 eV per atom and volumes by 1.6% on average. Its competing phases and elements may have used any of our builds. Put on one zero, their energies agreed within 0.13 meV per atom in nine of ten, but about one magnetic run in fifty ended in another state."}, "notes": ["A learned potential took the relaxation's first steps, and DFT finished it. No distortion of lower symmetry was looked for, except any that an order of spins or orbitals brings, so the crystal may be unstable against one.", "The hull is built from a list of measured and predicted phases of these elements, in the same method. Most of those were relaxed by a learned potential and then loosely by DFT, which in a few left the potential's cell as it was.", "In our tests the cohesive energies of 22 transition metals missed by 0.4 eV per atom on average, and a compound carries its elements' errors in proportion.", "A label such as S1 counts that element's sites, in the structure's order.", "Our list of phases has no other structure of this formula, so none was compared.", "Its gap is called direct or indirect in the zone of the magnetic cell, which is twice as large as the crystal's primitive cell and folds its bands.", "r²SCAN can choose the wrong magnetic order, or give one to a crystal that really has none."], "caution": "Some of these results are doubtful; see the notes after them.", "structure": {"cell": {"a": 6.409, "b": 11.139, "c": 7.728, "beta": 105.7}, "sites": [["Mn", "2a", 0, 0, 0], ["In", "4h", 0, 0.1645, 0.5], ["Zr", "4g", 0, 0.3334, 0], ["S", "4i", 0.2704, 0, 0.8084], ["S", "8j", 0.2338, 0.1708, 0.1968]], "relaxed_in": "r²SCAN", "before_relaxation": {"source": "a calculated one from the Alexandria database", "space_group": "C2/m", "cell": {"a": 6.398, "b": 11.137, "c": 7.771, "beta": 105.84}, "sites": [["Mn", "2a", 0, 0, 0], ["In", "4h", 0, 0.1661, 0.5], ["Zr", "4g", 0, 0.3334, 0], ["S", "4i", 0.2657, 0, 0.8077], ["S", "8j", 0.2332, 0.1691, 0.1971]]}}, "values": {"formation_energy_eV_per_atom": -1.271, "energy_above_hull_meV_per_atom": 40, "cohesive_energy_eV_per_atom": 4.65, "band_gap_eV": 0.63, "gap_is_direct": false, "least_direct_gap_eV": 1.11, "density_g_per_cm3": 4.12, "volume_Å3_per_atom": 24.15, "magnetic_order": "antiferromagnetic", "kind_of_order_is_decided_in_this_method": true, "net_moment_μB_per_formula_unit": 0.0, "dimensions_of_bonding": 3, "is_polar": false, "nearest_neighbours_Å": {"Mn–S": 2.57, "Zr–S": 2.57, "In–S": 3.1}, "neighbours": {"Mn": "6 S (2 at 2.57 and 4 at 2.64 Å) [MnS₆ octahedron]", "In": "6 S (4 at 3.10 and 2 at 3.13 Å) and 3 In (1 at 3.66 and 2 at 3.73 Å)", "Zr": "6 S (4 at 2.57 and 2 at 2.58 Å) [ZrS₆ octahedron]", "S1": "1 Mn at 2.57 Å, 2 Zr at 2.57 Å and 2 In at 3.13 Å", "S2": "2 Zr at 2.57 and 2.58 Å, 1 Mn at 2.64 Å and 2 In at 3.10 Å"}, "shortest_distances_of_other_pairs_Å": {"Mn–Zr": 3.7, "Zr–Zr": 3.7}, "lowest_mixture_of_other_formulas": [{"formula": "Zr5S8", "space_group": "R-3m", "share_of_atoms": 0.473, "formation_energy_eV_per_atom": -1.854, "structure_is_by_analogy": true}, {"formula": "InS", "space_group": "P6_3/mmc", "share_of_atoms": 0.327, "formation_energy_eV_per_atom": -0.707, "structure_is_by_analogy": true}, {"formula": "MnS", "space_group": "F-43m", "share_of_atoms": 0.182, "formation_energy_eV_per_atom": -1.12, "structure_is_from": "the Materials Project"}, {"formula": "In", "share_of_atoms": 0.018}], "energy_above_that_mixture_meV_per_atom": 40}, "notes_on_the_results": {"notes": ["Through its 6 S, Mn shares edges with 4 In and 6 Zr, and corners with 4 In. Through its 6 S, In shares edges with 2 Mn, 3 In and 4 Zr, and corners with 2 Mn and 4 Zr. Through its 6 S, Zr shares edges with 3 Mn, 4 In and 3 Zr, and corners with 4 In.", "The formation energy is relative to antiferromagnetic δ-Mn (lower in r²SCAN than its usual form), tetragonal In, ω-Zr (lower in r²SCAN than its usual form) and orthorhombic S₈.", "The InS in the mixture lies 5 meV per atom below a measured form, which is in space group Pnnm (COD 1540925).", "The MnS in the mixture lies 45 meV per atom below its usual form, which is in space group Fm-3m (COD 9008675).", "Without a U, the gap in r²SCAN of a compound with moments on an open d shell can be several times too narrow."]}, "run_times": {"relaxation_and_ground_state": ["The learned potential PET-OMat, first guess at the structure, which DFT may not use (11 atoms): 11 s on 4 vCPUs (Intel Xeon).", "r²SCAN single point, 4 runs (11 atoms, spin-polarised): from 11 s (40 k-points) to 16 s (60 k-points, light settings) on 4 vCPUs (AMD EPYC), summing to 54 s.", "r²SCAN single point, 6 runs (spin-polarised): from 10 s (22 atoms, 24 k-points, light settings) to 15 s (22 atoms, 32 k-points, light settings) on 16 vCPUs (AMD EPYC), summing to 67 s.", "r²SCAN relaxation, 4 runs (spin-polarised): from 13 s (11 atoms, 80 k-points, 6 steps) to 21 s (22 atoms, 80 k-points, 2 steps) on 16 vCPUs (AMD EPYC), summing to 64 s.", "r²SCAN single point with band energies, 2 runs (22 atoms, 80 k-points, spin-polarised): 25 s (bands at 26 k-points) and 42 s (bands at 75 k-points) on 16 vCPUs (AMD EPYC).", "Together these used 57 vCPU-minutes."]}}